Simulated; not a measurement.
{"material": "amorphous Ti₅₄Nb₂₈Ta₁₈ oxide", "family": "optical oxide films and glasses", "design": {"base": "Ti", "second": "Ta", "second_percent": 18, "third": "Nb", "third_percent": 28, "fourth": null, "fourth_percent": 0}, "nominal_atomic_percent": {"Nb": 8.67, "O": 69.04, "Ta": 5.57, "Ti": 16.72}, "method": "One cell of this glass, which learned potentials quenched from the melt and DFT then relaxed. One cell's values scatter about the glass's. Springs kept the hot anions from pairing. So fast a quench leaves more disorder than a real glass has, and the composition may really crystallise or unmix. VASP then calculated the cells in r²SCAN+rVV10 at one k-point, without spin. A cell counts as relaxed if no force is over 0.15 eV/Å. A learned potential proposes how the ions follow a strain or a field, and directions in which it slides are pinned. That can leave one cell's modulus a fifth too high. The moduli are Voigt's averages, an upper bound. Neighbours are counted within 1.32 times the cation's usual distance to its three nearest anions, and their means are over the cations. The mean bond length averages each kind of bond's median. The formation energy is from the elements' crystals and molecules, whose runs had their own cutoff and k-meshes, with no correction. The electrons' responses are plain r²SCAN's. The spectrum is of independent electrons on a finer mesh, with the empty bands raised by HSE06's shift. Tauc's line is fitted where α is 30,000 to 200,000 per cm, and no gap is given where it ends well below the cells' lowest transitions. The index is at 633 nm, from ε∞ in a finite field, with that spectrum's dispersion.", "check_against_measurements": {"summary": "Against measurements on dense films and bulk glasses of oxides and oxynitrides, this method's mean error, and its root-mean-square error in a change, were: density 1% low and 5% (45 cases); Young's modulus 18% low and 21% (29 cases); index 1% high and 3% (34 cases); dielectric constant κ 3% low and 37% (76 cases); Tauc gap 13% low and 23% (31 cases, and 1 with no value). Over amorphous materials of all sorts, they were 1% high and 2% for 50 bond lengths, and 1% high and 13% for 53 coordination numbers. No formation energy or thermal conductivity was compared.", "properties": {"density": {"bar": "met", "least_change_taken_as_resolved": "12%"}, "Young's modulus": {"bar": "missed, with an error in a change of 21% (23% among films), against a bar of 11% and 64% for predicting no change", "least_change_taken_as_resolved": "26%"}, "refractive index": {"bar": "missed, with an error in a change of 4.1% among films, against a bar of 3.5% and 19% for predicting no change", "least_change_taken_as_resolved": "7%"}, "dielectric constant κ": {"bar": "missed, with an error in a change of 37% (45% among films), against a bar of 15% and 90% for predicting no change", "least_change_taken_as_resolved": "57%"}, "Tauc gap": {"bar": "missed, with an error in a change of 23%, against a bar of 9% and 39% for predicting no change", "least_change_taken_as_resolved": "26%"}, "mean bond length": {"bar": "missed, with an error in a change of 2.7% among films, against a bar of 2% and 22% for predicting no change", "least_change_taken_as_resolved": "4%"}, "mean coordination number": {"bar": "missed, with an error in a change of 13% (15% among films), against a bar of 10% and 69% for predicting no change", "least_change_taken_as_resolved": "17%"}}}, "atoms_in_the_cell": {"Nb": 9, "O": 69, "Ta": 5, "Ti": 17}, "density_g_per_cm3": 4.811, "youngs_modulus_gpa": 98.771, "mean_coordination": 5.548, "mean_bond_length_angstrom": 1.934, "formation_energy_ev_per_atom": -3.109, "static_dielectric_constant": 30.303, "refractive_index": 2.304, "tauc_gap_ev": 4.169, "bulk_modulus_gpa": 80.194, "shear_modulus_gpa": 38.144, "electronic_dielectric_constant": 5.014, "hse06_gap_between_levels_at_gamma_ev": 4.195, "failures": [], "structure_from_the_learned_potential": {"cubic_cell_side_angstrom": 10.806, "positions_angstrom": {"Nb": [[6.581, 3.838, 0.819], [2.211, 7.482, 5.133], [7.552, 6.472, 9.397], [4.192, 1.386, 6.393], [10.542, 8.114, 7.452], [4.086, 6.31, 0.876], [8.093, 0.617, 1.894], [0.07, 2.607, 0.093], [8.604, 4.711, 3.638]], "O": [[2.725, 6.252, 6.541], [3.691, 2.489, 1.738], [2.251, 0.999, 6.971], [5.735, 2.544, 6.543], [10.633, 9.196, 0.096], [9.101, 6.018, 5.374], [3.349, 7.927, 1.235], [7.86, 1.286, 3.573], [4.316, 7.754, 5.355], [10.649, 1.789, 4.029], [4.578, 5.14, 7.637], [9.204, 3.73, 7.346], [0.608, 6.861, 1.399], [2.437, 10.79, 9.719], [7.563, 5.239, 0.029], [0.417, 7.477, 5.83], [10.399, 4.914, 3.298], [1.878, 6.615, 3.625], [5.738, 7.304, 1.09], [1.267, 9.688, 2.515], [3.724, 2.689, 7.966], [3.479, 8.465, 8.267], [7.705, 6.269, 3.277], [8.269, 0.19, 10.61], [5.333, 3.946, 10.131], [4.399, 10.705, 7.635], [2.047, 0.983, 3.584], [9.813, 8.008, 3.283], [8.006, 3.759, 2.199], [6.829, 1.911, 0.844], [4.752, 1.332, 10.153], [8.764, 0.901, 7.214], [4.387, 5.077, 4.483], [3.641, 10.586, 1.507], [8.87, 6.562, 7.981], [1.733, 4.562, 8.446], [3.378, 2.575, 5.026], [7.025, 2.192, 8.87], [6.68, 10.129, 1.783], [9.205, 9.282, 8.367], [8.253, 7.835, 10.536], [9.773, 1.79, 1.53], [7.863, 3.685, 5.136], [6.005, 7.331, 8.941], [6.603, 6.031, 5.996], [6.673, 0.239, 5.641], [2.224, 9.32, 4.86], [0.096, 1.956, 8.827], [3.006, 5.126, 1.923], [8.915, 8.801, 6.025], [9.574, 10.265, 2.287], [3.475, 6.128, 9.973], [4.243, 0.094, 4.904], [0.539, 4.177, 0.873], [6.147, 8.847, 6.737], [1.219, 1.188, 1.075], [4.584, 9.126, 3.266], [5.563, 2.629, 3.769], [0.853, 7.063, 8.548], [0.888, 9.524, 7.542], [2.076, 2.612, 10.112], [5.26, 9.588, 10.301], [9.203, 3.058, 10.165], [6.825, 10.328, 8.551], [5.344, 4.636, 1.943], [1.895, 3.793, 3.521], [6.979, 8.735, 4.148], [0.998, 3.17, 6.353], [7.03, 4.831, 8.264]], "Ta": [[5.082, 9.112, 1.333], [8.499, 7.673, 4.483], [3.897, 3.672, 3.283], [3.155, 1.309, 0.33], [1.741, 2.708, 8.044]], "Ti": [[2.471, 6.177, 8.388], [5.26, 9.009, 8.43], [4.817, 6.036, 5.956], [6.814, 2.118, 4.888], [8.153, 5.15, 6.745], [2.565, 10.165, 8.119], [5.512, 9.353, 5.029], [9.049, 9.404, 10.143], [0.067, 8.55, 1.809], [2.978, 10.231, 3.435], [6.498, 0.827, 9.896], [5.411, 3.71, 8.321], [0.276, 0.688, 2.61], [1.076, 5.354, 2.278], [7.82, 10.213, 6.938], [1.4, 2.487, 4.701], [8.988, 2.359, 8.395]]}}, "structure_relaxed_by_dft": {"cubic_cell_side_angstrom": 10.809, "positions_angstrom": {"Nb": [[6.595, 3.824, 0.827], [2.2, 7.486, 5.124], [7.565, 6.474, 9.424], [4.165, 1.386, 6.391], [10.543, 8.109, 7.453], [4.106, 6.289, 0.859], [8.09, 0.624, 1.89], [0.068, 2.605, 0.089], [8.608, 4.709, 3.65]], "O": [[2.711, 6.262, 6.531], [3.705, 2.483, 1.741], [2.26, 0.998, 7.015], [5.722, 2.513, 6.551], [10.643, 9.21, 0.08], [9.105, 6.016, 5.38], [3.367, 7.91, 1.223], [7.864, 1.301, 3.57], [4.317, 7.769, 5.383], [10.626, 1.796, 4.013], [4.567, 5.17, 7.643], [9.227, 3.76, 7.377], [0.586, 6.851, 1.378], [2.445, 10.764, 9.742], [7.581, 5.22, 0.034], [0.405, 7.479, 5.818], [10.402, 4.914, 3.303], [1.881, 6.627, 3.603], [5.761, 7.303, 1.086], [1.283, 9.675, 2.495], [3.724, 2.714, 7.962], [3.484, 8.448, 8.254], [7.722, 6.274, 3.274], [8.269, 0.204, 10.6], [5.319, 3.996, 10.145], [4.396, 10.695, 7.633], [2.034, 0.98, 3.59], [9.845, 8.006, 3.29], [7.997, 3.755, 2.211], [6.805, 1.896, 0.855], [4.743, 1.342, 10.139], [8.727, 0.929, 7.225], [4.379, 5.099, 4.478], [3.644, 10.585, 1.515], [8.862, 6.578, 7.984], [1.732, 4.57, 8.448], [3.368, 2.571, 5.019], [7.006, 2.215, 8.889], [6.696, 10.118, 1.769], [9.215, 9.288, 8.37], [8.26, 7.84, 10.551], [9.767, 1.782, 1.526], [7.865, 3.685, 5.159], [6.017, 7.334, 8.964], [6.611, 6.05, 5.992], [6.691, 0.216, 5.627], [2.214, 9.322, 4.857], [0.085, 1.971, 8.842], [3.013, 5.122, 1.903], [8.934, 8.816, 6.022], [9.578, 10.259, 2.276], [3.475, 6.144, 9.961], [4.249, 0.079, 4.912], [0.534, 4.173, 0.869], [6.179, 8.842, 6.748], [1.216, 1.195, 1.079], [4.586, 9.132, 3.268], [5.567, 2.641, 3.806], [0.856, 7.066, 8.547], [0.891, 9.527, 7.528], [2.079, 2.6, 10.112], [5.266, 9.59, 10.299], [9.169, 3.039, 10.185], [6.825, 10.333, 8.551], [5.36, 4.636, 1.955], [1.901, 3.792, 3.505], [6.988, 8.737, 4.154], [0.999, 3.158, 6.344], [7.025, 4.833, 8.262]], "Ta": [[5.095, 9.098, 1.329], [8.514, 7.674, 4.478], [3.908, 3.677, 3.283], [3.153, 1.302, 0.338], [1.746, 2.722, 8.052]], "Ti": [[2.486, 6.191, 8.376], [5.274, 8.999, 8.43], [4.825, 6.048, 5.96], [6.831, 2.105, 4.906], [8.158, 5.154, 6.757], [2.564, 10.141, 8.136], [5.514, 9.351, 5.03], [9.049, 9.415, 10.146], [0.069, 8.548, 1.794], [2.978, 10.237, 3.425], [6.489, 0.831, 9.893], [5.407, 3.729, 8.348], [0.27, 0.683, 2.609], [1.078, 5.357, 2.277], [7.824, 10.205, 6.937], [1.378, 2.498, 4.687], [8.99, 2.373, 8.408]]}}, "run_times": ["melt and quench on the learned potential PET-MAD-S 1.6 (with VASP's single points, to correct its pressure), 6 runs (97 to 100 atoms): 4,938 to 10,208 s each on 4 vCPUs (AMD EPYC, Intel Xeon).", "r²SCAN+rVV10 relaxation in VASP, 6 runs (97 to 100 atoms): 317 to 8,327 s each on 16 vCPUs (AMD EPYC, Intel Xeon).", "r²SCAN response to a field in VASP, 4 runs (97 to 100 atoms): 1,441 to 2,931 s each on 16 vCPUs (AMD EPYC, Intel Xeon).", "r²SCAN+rVV10 force constants in VASP, 4 runs (97 to 100 atoms): 830 to 1,183 s each on 16 vCPUs (AMD EPYC, Intel Xeon).", "r²SCAN+rVV10 elastic constants in VASP, 6 runs (97 to 100 atoms): 899 to 2,507 s each on 16 vCPUs (AMD EPYC, Intel Xeon).", "HSE06 levels in VASP, 4 runs (97 to 100 atoms): 262 to 595 s each on 16 vCPUs (AMD EPYC, Intel Xeon).", "r²SCAN optical spectrum in VASP, 4 runs (97 to 100 atoms): 506 to 1,056 s each on 16 vCPUs (AMD EPYC, Intel Xeon)."]}